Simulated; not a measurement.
{"formula": "C4H2N2O4", "space_group": "P2_12_12_1", "property": "refractive index and optical absorption", "method": {"name": "r²SCAN+rVV10 by independent particles, moved to HSE06's gap, without excitons, local fields, phonons or spin–orbit coupling", "program": "dft", "known_error": "In our tests on three crystals of molecules or rare-gas atoms the refractive index was 6 to 9% too high, partly because their relaxed cells are denser than the measured ones."}, "notes": ["Local fields, which are strong in a molecule or a molecular ion, would lower the index most along its bonds, and can halve the birefringence, though they hardly changed a carbonate's.", "The onsets rest on HSE06's gap, which is too narrow in such crystals, and leave out excitons, which lower a real edge and so take back much of that error, or reverse it. In our two tests, that gap lay 0.3 and 0.4 eV above the measured edge of absorption."], "caution": "The crystal's structure or ground state is in some doubt; see the notes after the results.", "values": {"refractive_index_at_long_wavelengths": 1.77, "electronic_permittivity": 3.14, "refractive_index_at_589_nm": 1.82, "refractive_index_at_589_nm_by_polarisation": {"along a": 1.9, "along b": 1.89, "along c": 1.65}, "birefringence_at_long_wavelengths": 0.213, "birefringence_at_589_nm": 0.241, "abbe_number": 21, "onset_of_direct_absorption_at_1_per_μm_eV": 3.34, "onset_above_band_gap_eV": 0.15, "onset_of_direct_absorption_at_10_per_μm_eV": 4.39, "direct_absorption_at_589_nm_per_μm": 0, "efficiency_of_an_ideal_solar_cell_0.5_μm_thick_by_direct_absorption_percent": 1.9}, "structure": {"cell": {"a": 5.753, "b": 5.82, "c": 13.588}, "sites": [["C", "4a", 0.0573, 0.2053, 0.3773], ["C", "4a", 0.0751, 0.4214, 0.4405], ["C", "4a", 0.1556, 0.6751, 0.1884], ["C", "4a", 0.2022, 0.9534, 0.6289], ["H", "4a", 0.0495, 0.1587, 0.7326], ["H", "4a", 0.1068, 0.215, 0.0255], ["O", "4a", 0.0531, 0.8065, 0.6319], ["O", "4a", 0.1776, 0.5053, 0.2396], ["O", "4a", 0.2088, 0.0638, 0.3783], ["O", "4a", 0.2426, 0.4531, 0.4934], ["N", "4a", 0.1047, 0.0714, 0.0687], ["N", "4a", 0.1862, 0.1513, 0.6847]], "relaxed_in": "r²SCAN+rVV10", "starting_structure": "a measured one, of the deuterated compound, from the Crystallography Open Database"}, "ground_state": {"method": "r²SCAN+rVV10", "program": "dft", "energy_above_hull_meV_per_atom": 176, "magnetic_order": "none"}, "notes_on_the_results": {"notes": ["Every transition is moved up by 1.30 eV, which makes the least direct gap 3.20 eV, as in HSE06. That is also its band gap, to within 0.02 eV.", "The transition across r²SCAN+rVV10's least direct gap, at Γ, is forbidden or nearly so: its Kane energy 2|p|²/m is under 0.01 eV. No transition at that point up to 3.0 eV higher has a mean Kane energy of 1 eV.", "Some polarisation reaches 1 per μm at 3.33 eV, and at 3.41 eV all of them do, a spread of 0.08 eV. By axis, it is first reached at 3.33 eV along a, 3.34 eV along b and 3.41 eV along c.", "Up to 10 eV, the mean ε₂, smoothed by 0.1 eV, has peaks of 0.29 at 3.7 eV, 3.2 at 4.9 eV, 1.7 at 7.0 eV and 5.2 at 8.1 eV.", "Sunlight (AM1.5G) offers 1.1 mA/cm² above the band gap of 3.19 eV, of which a film 500 nm thick on a mirror, with no reflection at its front, absorbs 0.7. With only the radiative loss of a perfect absorber with that gap, a film's efficiency would be 1.9%.", "The remaining notes are on the crystal's structure and ground state.", "Another structure of this formula, a measured one (COD 2228286) in space group P2_1/c, made of separate C₄H₂O₄N₂ molecules whose atoms are bonded differently, lies 30 meV per atom below the crystal.", "In our tests on crystals of molecules, so narrow a gap in r²SCAN+rVV10 was typically 25 to 40% narrower than HSE06's, which may itself be too narrow."]}, "run_times": {"this_property": ["HSE06 single point with band energies (48 atoms, 24 k-points, bands at 4 k-points): 62 s on 16 vCPUs (Intel Xeon).", "r²SCAN+rVV10 single point with independent-particle optics (48 atoms, 36 k-points, 217 bands, k·p interpolation between the k-points): 56 s on 16 vCPUs (Intel Xeon).", "r²SCAN+rVV10 single point with independent-particle optics (48 atoms, 36 k-points, 1 k-point for the optics, 62 empty bands): 16 s on 16 vCPUs (AMD EPYC).", "Together these used 36 vCPU-minutes."]}}